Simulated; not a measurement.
{"formula": "Zr5Ru19P12", "space_group": "P-62m", "property": "Mössbauer parameters", "of": {"nucleus": "99Ru"}, "method": {"name": "r²SCAN", "program": "dft", "known_error": "In our tests its isomer shifts missed 11 measured ones by 0.06 mm/s on average, of a range of 1.9."}, "notes": ["The parameters are for atoms at rest. Velocities are for the γ ray of 89.4 keV. The coupling is eQVzz, for the excited level's tabulated quadrupole moment Q of +231 mb (Stone, IAEA, INDC(NDS)-0833, 2021). A site's number counts its element's sites in the structure's order.", "The isomer shift is against Ru metal, from the density at the nucleus by a straight line that is fitted to the measured shifts of 11 sites. Four of those are complex ions, which we calculated in salts of our own choice. We haven't compared this nucleus's calculated couplings with measured ones.", "Where the asymmetry is near 1, the signs and Vzz's axis say little."], "values": {"sites": {"Ru1": {"isomer_shift_mm_per_s": -0.09, "quadrupole_coupling_mm_per_s": 1.3, "Vzz_1e21_V_per_m2": 16.8, "asymmetry": 0, "Vzz_axis": "along c"}, "Ru2": {"isomer_shift_mm_per_s": -0.64, "quadrupole_coupling_mm_per_s": -0.73, "Vzz_1e21_V_per_m2": -9.4, "asymmetry": 0.87, "Vzz_axis": "at right angles to c (towards a neighbouring P)"}, "Ru3": {"isomer_shift_mm_per_s": -0.27, "quadrupole_coupling_mm_per_s": 0.39, "Vzz_1e21_V_per_m2": 5.05, "asymmetry": 0.28, "Vzz_axis": "at right angles to c"}, "Ru4": {"isomer_shift_mm_per_s": -0.33, "quadrupole_coupling_mm_per_s": 0.27, "Vzz_1e21_V_per_m2": 3.49, "asymmetry": 0.27, "Vzz_axis": "at right angles to c"}, "Ru5": {"isomer_shift_mm_per_s": -0.36, "quadrupole_coupling_mm_per_s": -0.18, "Vzz_1e21_V_per_m2": -2.26, "asymmetry": 0.43, "Vzz_axis": "at right angles to c"}}, "mean_isomer_shift_mm_per_s": -0.37}, "structure": {"cell": {"a": 12.334, "c": 3.891}, "sites": [["Zr", "2c", "1/3", "2/3", 0], ["Zr", "3g", 0.1897, 0, 0.5], ["Ru", "1a", 0, 0, 0], ["Ru", "3f", 0.5556, 0, 0], ["Ru", "3g", 0.7209, 0, 0.5], ["Ru", "6j", 0.1843, 0.8101, 0], ["Ru", "6k", 0.1281, 0.4942, 0.5], ["P", "3f", 0.3707, 0, 0], ["P", "3f", 0.8194, 0, 0], ["P", "6k", 0.1728, 0.6938, 0.5]], "relaxed_in": "r²SCAN", "starting_structure": "a calculated one from the Materials Cloud three-dimensional crystals database, as copied in the data set Massive Atomic Diversity"}, "ground_state": {"method": "r²SCAN", "program": "dft", "energy_above_hull_meV_per_atom": 0, "magnetic_order": "none"}, "notes_on_the_results": {"notes": ["By Löwdin's projections, Ru1's d orbitals hold 7.65 electrons, and dxy + dx²−y² − (dxz + dyz)/2 − dz² is −0.19, with z along the axis of Vzz; Ru2's d orbitals hold 7.40 electrons, and dxy + dx²−y² − (dxz + dyz)/2 − dz² is −0.03, with z along the axis of Vzz; Ru3's d orbitals hold 7.49 electrons, and dxy + dx²−y² − (dxz + dyz)/2 − dz² is −0.08, with z along the axis of Vzz. These counts move charge from anions to cations, so they compare only between sites with like neighbours, and to about 0.03 electron. A positive imbalance makes Vzz more positive, but uneven p orbitals, which aren't counted, often outweigh it."]}, "run_times": {"this_property": ["r²SCAN single point with electric field gradients, 2 runs (36 atoms): 37 s (176 k-points) and 57 s (325 k-points) on 16 vCPUs (AMD EPYC).", "r²SCAN single point (36 atoms, 208 k-points): 67 s on 16 vCPUs (AMD EPYC).", "Together these used 43 vCPU-minutes."]}}